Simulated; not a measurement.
{"formula": "V2Ru", "space_group": "C2/m", "property": "Bader charges", "method": {"name": "r²SCAN, with Bader's analysis of the density", "program": "our DFT code", "known_error": "In our tests on over 100 crystals, our DFT code's and VASP's mean charges of an element differed by 0.01 e in the median, and by about 0.3 e at most, in perchlorates, where our DFT code's match a calculation with all the electrons."}, "notes": ["A Bader charge is not an oxidation state: in a salt it's usually smaller, and in an alloy it also counts how the atoms share the space.", "Our own script averages the atoms' charges, and gives any maximum of the density on a bond between two like atoms of a non-metal or metalloid to those atoms.", "Electrons between the atoms, as in an electride, count as an atom's unless the density has a maximum there."], "caution": "The crystal's structure or ground state is in some doubt; see the notes after the results.", "structure": {"cell": {"a": 8.985, "b": 4.183, "c": 5.121, "beta": 124.49}, "sites": [["V", "4i", 0.002, 0, 0.251], ["V", "4i", 0.3384, 0, 0.252], ["Ru", "4i", 0.3255, 0, 0.7454]], "relaxed_in": "r²SCAN", "starting_structure": "a calculated one from the Alexandria database"}, "values": {"mean_charges_e": {"V": 0.68, "Ru": -1.36}, "mean_basin_volumes_Å3": {"V": 10.7, "Ru": 18.3}}, "ground_state": {"method": "r²SCAN", "program": "our DFT code", "energy_above_hull_meV_per_atom": 47, "magnetic_order": "none"}, "notes_on_the_results": {"notes": ["The remaining notes are on the crystal's structure and ground state.", "The crystal lies 47 meV per atom above another structure of this formula, one from OQMD in space group I4/mmm."]}, "run_times": {"this_property": ["Our DFT code, r²SCAN single point with Bader charges (6 atoms, 1,152 k-points): 46 s on 4 vCPUs (Intel Xeon)."]}}